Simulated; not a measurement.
{"formula": "LaNiPuO6", "space_group": "P-31c", "property": "orbital make-up of the electronic states", "method": {"name": "r²SCAN+U (U = 2.4 eV on Ni and 1 eV on Pu), with Löwdin's projections of the states", "program": "dft", "known_error": "We haven't tested it with a U on an f shell, and without a U another choice of orbitals often changes a share by 10 to 60% of itself, and typically moves a centre by 0.1 eV, or by 0.3 for an early metal's d and 0.7 for a metal's p."}, "notes": ["The DFT code projects the states on free atoms' orbitals, made orthogonal by Löwdin's method, and our own script averages over energy, so counts and shares are approximate.", "A shell's centre is the mean energy of the middle 80% of its filled states, over all its element's atoms, and its marks are the means around their 10% and 90% points. Its count includes its share of the bonds, so a formally empty shell has one too.", "What a shell has below the lowest energy that is counted, as in the 2s bands of N, O and F, is left out, so its count can be short.", "Energies are from the valence-band top, and states are counted down to −12 eV. A shell may have gaps between its marks, so its centre is a mean and needn't be a level. Weight in a distant band can pull a mark far out, and the centre too.", "The U lowers the filled states of the shell that it acts on and raises the empty ones, so these figures depend on its size.", "In reality the 5f states of Pu are much changed by spin–orbit coupling and by correlation, which are left out, so their figures are only a rough guide.", "The shares of the highest filled and the lowest empty state are means over any states that are degenerate with them. Those within 0.3 eV can differ, since a flatter band nearby can outweigh that state.", "The rest of the states lies in shells that aren't named, such as most elements' outer s, or in no orbital, as between the atoms. Most metals' empty p shells aren't projected on, so their neighbours' counts and shares take in part of that weight.", "The d shells of La and Pu are wide enough to take in part of the neighbours' states, so their weight in the filled states can be too high.", "The f shell of La is empty in the free atom, so its count is mixed in from other states, and its weight in the filled states depends much on the projection.", "The remaining notes are on the crystal's structure and ground state.", "In our tests on oxides, the gap in r²SCAN with a U missed measured ones by 0.5 eV on average, and was about as often too wide as too narrow.", "With spin–orbit coupling a gap in r²SCAN+U is usually too narrow, so it needn't be nearer the real one than the gap without.", "r²SCAN+U can choose the wrong magnetic order, or give one to a crystal that really has none."], "caution": "The crystal's structure or ground state is in some doubt; see the notes after the results.", "structure": {"cell": {"a": 5.269, "c": 10.631}, "sites": [["La", "2b", 0, 0, 0], ["Ni", "2c", "1/3", "2/3", 0.25], ["Pu", "2d", "2/3", "1/3", 0.25], ["O", "12i", 0.0094, 0.3643, 0.6435]], "relaxed_in": "r²SCAN+U (U = 2.4 eV on Ni and 1 eV on Pu)", "starting_structure": "a calculated one from the Alexandria database"}, "values": {"filled_shells": {"La 5d": {"electrons_per_atom": 1.0, "centre_eV": -2.93, "lower_mark_eV": -4.5, "upper_mark_eV": -0.8}, "La 4f": {"electrons_per_atom": 0.2, "centre_eV": -1.89, "lower_mark_eV": -3.7, "upper_mark_eV": -0.4}, "Ni 3d": {"electrons_per_atom": 8.2, "centre_eV": -2.54, "lower_mark_eV": -4.9, "upper_mark_eV": -0.6}, "Pu 6d": {"electrons_per_atom": 1.6, "centre_eV": -3.87, "lower_mark_eV": -4.9, "upper_mark_eV": -2.1}, "Pu 5f": {"electrons_per_atom": 4.7, "centre_eV": -2.18, "lower_mark_eV": -3.6, "upper_mark_eV": -1.1}, "O 2p": {"electrons_per_atom": 4.6, "centre_eV": -2.47, "lower_mark_eV": -4.4, "upper_mark_eV": -0.6}}, "shares_within_0.3_eV_of_the_valence_band_top_percent": {"O 2p": 70, "Ni 3d": 20, "Pu 5f": 4, "La 5d": 1, "La 4f": 1, "the rest": 4}, "shares_within_0.3_eV_of_the_conduction_band_bottom_percent": {"Pu 5f": 78, "O 2p": 17, "La 5d": 1, "Ni 3d": 1, "La 4f": 1, "the rest": 3}, "shares_of_the_highest_filled_state_percent": {"O 2p": 72, "Ni 3d": 19, "Pu 5f": 2, "La 5d": 1, "La 4f": 1, "the rest": 5}, "shares_of_the_lowest_empty_state_percent": {"Pu 5f": 81, "O 2p": 12, "La 5d": 2, "Ni 3d": 1, "the rest": 4}}, "ground_state": {"method": "r²SCAN+U", "program": "dft", "energy_above_hull_meV_per_atom": 99, "magnetic_order": "antiferromagnetic", "kind_of_order_is_decided_in_this_method": false}, "notes_on_the_results": {"notes": ["The remaining notes are on the crystal's structure and ground state.", "The ground state's moments on plutonium are the spins alone, without the orbital moments that spin–orbit coupling brings. The real moments on plutonium, and their order, may be quite different, or they may vanish.", "The magnetic order is undecided, since the lowest states are too close to rank with confidence.", "The gap depends on the order: in r²SCAN+U and on the same k-points, another state, with a net moment of 1.0 μB per formula unit, has a gap that is 0.08 eV narrower.", "The electrons with a U may settle in several states, and this is the lowest that a search found in this cell."]}, "run_times": {"this_property": ["r²SCAN+U single point with density of states (18 atoms, 108 k-points, 864-point k-mesh for the density of states, spin-polarised): 1.9 min on 16 vCPUs (Intel Xeon)."]}}